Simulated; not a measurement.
{"formula": "V7S8", "space_group": "P3_121", "property": "band gap", "method": {"name": "HSE06, without phonons or spin–orbit coupling", "program": "dft", "known_error": "In our tests on 44 magnetic insulators of 3d metals, HSE06 missed the measured gap, mostly an edge of absorption, by 0.7 eV on average, and was usually too wide."}, "notes": ["The least direct gap is taken within one spin.", "HSE06 can open a false gap in a magnetic chalcogenide, pnictide or intermetallic compound of V, Cr, Fe, Co or Ni that is really a metal, or make a real gap far too wide: in one of our tests three times the measured one.", "The remaining notes are on the crystal's structure and ground state.", "A non-collinear magnetic order, of which none was calculated, may be lower.", "r²SCAN can choose the wrong magnetic order, or give one to a crystal that really has none."], "caution": "The crystal's structure or ground state is in some doubt; see the notes after the results.", "structure": {"cell": {"a": 6.981, "c": 17.282}, "sites": [["V", "3a", 0.0212, 0, "1/3"], ["V", "3a", 0.4771, 0, "1/3"], ["V", "3b", 0.0065, 0, "5/6"], ["V", "6c", 0.0034, 0.5045, 0.836], ["V", "6c", 0.0052, 0.5137, 0.3283], ["S", "6c", 0.1665, 0.3343, 0.2518], ["S", "6c", 0.1686, 0.3359, 0.9198], ["S", "6c", 0.1659, 0.8323, 0.2452], ["S", "6c", 0.3324, 0.6627, 0.7487]], "relaxed_in": "r²SCAN", "starting_structure": "a calculated one from the Alexandria database"}, "values": {"band_gap_eV": 0.77, "gap_type": "indirect", "valence_top_at": "L", "conduction_bottom_at": "Γ", "least_direct_gap_eV": 1.0, "least_direct_gap_at": "L"}, "ground_state": {"method": "r²SCAN", "program": "dft", "energy_above_hull_meV_per_atom": 9, "band_gap_eV": 0.08, "magnetic_order": "ferrimagnetic", "kind_of_order_is_decided_in_this_method": false}, "notes_on_the_results": {"notes": ["Both edges belong to the majority spin.", "The remaining notes are on the crystal's structure and ground state.", "The magnetic order is undecided, since the lowest states are too close to rank with confidence.", "In its magnetic order, a distortion strains the crystal by up to 0.4% and shifts atoms by up to 0.09 Å, which is averaged out in the structure that is given.", "Calculated moments can open a gap as narrow as this crystal's in one that is really a metal, as r²SCAN's do in TaSe₂, though a real gap may also be wider."]}, "run_times": {"this_property": ["HSE06 single point with band energies, 2 runs (45 atoms, 12 k-points, bands at 6 k-points, spin-polarised): 4.8 to 5.2 min each on 32 vCPUs (Intel Xeon).", "PBEsol+U single point, 2 runs (45 atoms, 6 k-points, spin-polarised): 32 to 70 s each on 4 vCPUs (Intel Xeon).", "PBEsol+U search for the lowest filling of the orbitals (45 atoms, 6 k-points, spin-polarised, light settings): 2.6 min on 16 vCPUs (Intel Xeon).", "Together these used 6.1 vCPU-hours."]}}